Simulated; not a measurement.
{"defect": "interstitial H", "place": "3.3 Å inside the electrode from interface 1", "stack": "monoclinic HfO₂(010) between W(110) electrodes with 5.6 more O per nm²", "series": ["Interstitial H, in a stack of monoclinic HfO₂(010) between W(110) electrodes with 5.6 more O per nm², by its depth", "Interstitial H inside the electrode, for monoclinic HfO₂ between electrodes, by the electrode"], "model": "The clean cell has 255 atoms and an area of 107 Å², with sides of 10.6 and 10.2 Å. It repeats the electrode and the oxide with no vacuum, so it's a shorted capacitor with two interfaces, whose outer planes of metal are 21.5 Å apart. The electrode is 5 atomic planes of bcc W(110). It's strained by +1.9% and −1.6% in the plane, to fit the oxide, which has r²SCAN's lattice. The oxide has 6 O atoms beyond its formula for each interface. From interface 1 to 2, its planes of 8 cations have 14, 16, 16, 16, 16, 16, 16 and 14 O atoms before, between and after them. The learned potential PET-MAD annealed its faces from 2200 K, with springs that kept the electrode whole and the layers from mixing. r²SCAN took the lowest of 3 such stacks, tried 28 local disturbances on it (none of the last round lowered it by over 0.06 eV), and relaxed its atoms and period. It is one model, and a real interface has many structures.", "method": "Plane-wave PAW DFT, with waves that fade out about a cutoff of 510 eV and end at 561, a shifted 2×2×1 k-mesh and 0.2 eV of Gaussian smearing, extrapolated to none. The meta-GGA r²SCAN relaxed all the atoms. The screened hybrid HSE06, the meta-GGA LAK and the GGA PBEsol are single points on its structures. Each functional's last run had a search for lower electronic states, and a free spin unless a note says otherwise. A hybrid gives the oxide the widest gap of these, and is the least suited to the metal. The learned potential PET-MAD tried it in 14 voids of this region, and relaxed 21 more starts around the best. r²SCAN relaxed 5 of the resulting forms. Before r²SCAN's lowest form was chosen, another learned potential relaxed 64 distortions of the best so far, and r²SCAN relaxed 3 of the new forms that it gave. The lattice is the clean stack's. Every formation energy includes r²SCAN's step to a 4×4×1 mesh, which is −0.04 eV. The oxide's band edges are its bulk's in the same functional, lined up by the potential at its inner atoms. The cell is neutral, so any charge on the defect comes from the electrodes, whose Fermi level sets it. Every value is for this cell's 9.4 × 10¹³ defects per cm², with no correction to a lone defect. Inside the oxide that density favours smaller charges, lowers a positive defect's levels and raises a negative one's. No value has vibrations or temperature.", "known_errors": "Against 10 measured barriers for electrons, in stacks with stoichiometric interfaces, HSE06 was 1.34 eV off on average (42% of their size), mostly too low. That failed our check, as it did no better between like cases than predicting no change. Against 8 measured barriers for electrons, in stacks with oxidised interfaces, HSE06 was 0.80 eV off on average (25% of their size), mostly too low. That failed our check, as it did no better between like cases than predicting no change. A defect's shift of the barrier had the measured sign in 9 of 9 cases in HSE06, as a median over sites, though 7 of those medians were under 0.1 eV. No formation energy or size of a shift was checked. Where this model's barriers differ from a real gate's, a defect inside the oxide can take another charge there, and its energy differs by about its charge times that. In r²SCAN, doubling the cell's area (at one k-point) lowered the formation energies of charged defects inside the oxide by 0.07 to 0.21 eV in HfO₂ (four cases, averaging 3.5% of their mean size) and by 0.4 to 0.5 eV in SiO₂ (three, 23%). It moved two in amorphous Al₂O₃ by −0.1 and +0.7 eV, the second of which had rebuilt the small cell's glass, and two at an interface by up to 0.06 eV. A harder search, from other random starts, agreed within 0.02 eV in 22 of 23 sampled cases, and lowered one O vacancy in a glass by 1.4 eV (23%). Both used only PET-MAD. Further starts from another learned potential lowered 5 of 50 cases by over 0.1 eV, by a median of 0.4 eV (19%) and up to 4.8, and the method says whether this case had those. No search annealed, so a lower form can still be missed, above all in a glass.", "conventions": "A formation energy exchanges atoms with H₂ molecules. Edges and peaks count from the Fermi level, and the near atoms' places from the defect, with z rising through the oxide from interface 1 to 2. The barrier runs from the Fermi level to the oxide's conduction edge. The bands' shift fades towards a far electrode because the two are shorted. The barrier's shift follows that of the bands back to the nearer interface, and a positive one raises the electrode's effective work function.", "formation_energy_eV": {"HSE06": 0.79, "LAK": 0.97, "r²SCAN": 0.8, "PBEsol": 0.58}, "electron_barrier_of_the_clean_interface_eV": {"HSE06": 1.46, "LAK": 1.19, "r²SCAN": 1.08, "PBEsol": 0.84}, "shift_of_that_barrier_eV": {"HSE06": 0.0, "LAK": 0.0, "r²SCAN": 0.0, "PBEsol": 0.0}, "agreement_of_the_functionals": {"formation_energy": "the same sign in all, with a spread of 0.39 eV, or 50% of its mean size", "shift_of_the_barrier": "within 0.02 eV of zero in all, with a spread of 0.00 eV"}, "relaxed_structure": {"r²SCAN": {"bonds_angstrom": {"H256": {"W51": 1.84, "W36": 1.84, "W33": 1.85, "W50": 1.86}}, "largest_move_of_a_host_atom_angstrom": {"within 5 Å": 0.08, "beyond": 0.02}, "near_atoms_angstrom": {"H256": [0.0, 0.0, 0.0], "W51": [0.17, 1.35, 1.24], "W36": [-1.37, -0.39, -1.17], "W33": [1.42, 0.31, -1.13], "W50": [-0.08, -1.42, 1.2], "W37": [-1.05, 2.33, -1.12], "W54": [-2.55, 0.64, 1.1], "W32": [1.13, -2.4, -1.1], "W59": [2.63, -0.71, 1.11], "W42": [1.64, 2.98, -1.06], "W21": [0.17, 1.3, -3.35], "W20": [-0.08, -1.38, -3.34], "W35": [-1.58, -3.08, -1.13], "W60": [2.87, 1.97, 1.12], "W53": [-2.8, -2.08, 1.12], "W66": [-1.43, -0.39, 3.36], "W63": [1.41, 0.33, 3.42]}}}, "other_minima_without_the_electronic_search": {"r²SCAN": [{"eV_higher": 0.05, "bonded_to": "four W"}]}, "electrons": {"HSE06": {"oxide_edges_nearest_the_defect_in_the_clean_stack_eV": {"valence": -4.23, "conduction": 1.46}, "bader_charges": {"H256": -0.58, "W51": 0.13, "W36": 0.06, "W33": 0.1, "W50": 0.17}, "their_changes_from_the_clean_stack": {"W51": 0.1, "W36": 0.07, "W33": 0.08, "W50": 0.1}, "spin_on_the_near_atoms_muB": 0.0, "shift_of_the_oxide's_bands_eV_by_distance_from_that_interface": {"4 Å": 0.0, "8 Å": 0.0, "11 Å": 0.0, "14 Å": 0.0, "17 Å": 0.0}}, "LAK": {"oxide_edges_nearest_the_defect_in_the_clean_stack_eV": {"valence": -3.62, "conduction": 1.19}, "bader_charges": {"H256": -0.66, "W51": 0.15, "W36": 0.07, "W33": 0.12, "W50": 0.2}, "their_changes_from_the_clean_stack": {"W51": 0.11, "W36": 0.08, "W33": 0.08, "W50": 0.11}, "spin_on_the_near_atoms_muB": 0.0, "shift_of_the_oxide's_bands_eV_by_distance_from_that_interface": {"4 Å": 0.0, "8 Å": 0.0, "11 Å": 0.0, "14 Å": 0.0, "17 Å": 0.0}}, "r²SCAN": {"oxide_edges_nearest_the_defect_in_the_clean_stack_eV": {"valence": -3.5, "conduction": 1.08}, "bader_charges": {"H256": -0.58, "W51": 0.14, "W36": 0.07, "W33": 0.11, "W50": 0.17}, "their_changes_from_the_clean_stack": {"W51": 0.1, "W36": 0.08, "W33": 0.08, "W50": 0.1}, "spin_on_the_near_atoms_muB": 0.0, "shift_of_the_oxide's_bands_eV_by_distance_from_that_interface": {"4 Å": 0.0, "8 Å": 0.0, "11 Å": 0.0, "14 Å": 0.0, "17 Å": 0.0}}, "PBEsol": {"oxide_edges_nearest_the_defect_in_the_clean_stack_eV": {"valence": -3.14, "conduction": 0.84}, "bader_charges": {"H256": -0.52, "W51": 0.12, "W36": 0.07, "W33": 0.11, "W50": 0.15}, "their_changes_from_the_clean_stack": {"W51": 0.09, "W36": 0.07, "W33": 0.08, "W50": 0.09}, "spin_on_the_near_atoms_muB": 0.0, "shift_of_the_oxide's_bands_eV_by_distance_from_that_interface": {"4 Å": 0.0, "8 Å": 0.0, "11 Å": 0.0, "14 Å": 0.0, "17 Å": 0.0}}}, "run_times": ["survey of an interstitial's places with the learned potential PET-MAD (256 atoms): 51 s on 16 vCPUs (Intel Xeon).", "search of the defect's forms with the learned potential PET-MAD (256 atoms): 114 s on 16 vCPUs (Intel Xeon).", "relaxation with r²SCAN, 9 runs (255 to 256 atoms): 265 to 1,019 s each on 16 vCPUs (AMD EPYC, Intel Xeon).", "single point with r²SCAN, 4 runs (255 to 256 atoms): 250 to 1,257 s each on 32 vCPUs (AMD EPYC).", "relaxations with a learned potential, and not DFT (256 atoms): 9 s on one shared H100.", "single point with HSE06 (255 atoms): 220 s on one H200.", "single point with HSE06 (256 atoms): 312 s on one H100.", "single point with LAK (255 atoms): 1,233 s on 32 vCPUs (AMD EPYC).", "single point with LAK (256 atoms): 92 s on one H100.", "single point with PBEsol, 2 runs (255 to 256 atoms): 559 to 889 s each on 32 vCPUs (AMD EPYC)."]}